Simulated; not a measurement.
{"formula": "HoAsO4", "space_group": "I4_1/amd", "property": "large polarons", "method": {"name": "r²SCAN, by Fröhlich's model and Feynman's solution of it, from the band masses, the Born charges and the vibrations at Γ", "program": "our DFT code", "known_error": "In our tests on six simple semiconductors and halides, the electrons' coupling lay within 20% of the value that follows from measurements in five (listed by Devreese, arXiv:cond-mat/0004497) and was half of it in CuCl (whose measured phonon we took from memory), and holes, edges of d or f bands and compounds of Pb, Bi or Po weren't tested; none of those tests used our PAW files with 4f in the core."}, "notes": ["Spin–orbit coupling is left out. Where an edge is made of the levels of As, other than s levels, it can change that carrier's mass severalfold, and the other values change with the mass.", "With 4f held in the core, the band edges are those of the other electrons, and the real crystal may have a 4f level between them.", "Masses are in electron masses, at the polar phonons' energy from each band edge, and α is the Fröhlich coupling. The model leaves out short-range forces, which can trap a carrier whatever its α.", "Here k is in the reciprocal vectors of the cell that is given.", "The remaining notes are on the crystal's structure and ground state.", "Ho is calculated as trivalent, with its 4f electrons held in the core, so their moment and levels are left out. Its PAW file is pslibrary's, regenerated with an added f projector that was set by agreement with VASP.", "The gap in r²SCAN is usually too narrow, but the 4f levels that are left out, above all Pr's and Tb's, can really lie inside a wide gap, and make the real one narrower still."], "caution": "The crystal's structure or ground state is in some doubt; see the notes after the results.", "structure": {"origin_choice": 2, "cell": {"a": 7.027, "c": 6.264}, "sites": [["Ho", "4a", 0, 0.75, 0.125], ["As", "4b", 0, 0.25, 0.375], ["O", "16h", 0, 0.068, 0.1995]], "relaxed_in": "r²SCAN", "starting_structure": "a calculated one from the Materials Project"}, "values": {"electron_frohlich_coupling": 1.97, "electron_polaron_binding_meV": 124, "electron_polaron_mass_m_e": 0.66, "hole_frohlich_coupling": 5.75, "hole_polaron_binding_meV": null, "hole_polaron_mass_m_e": null, "mean_longitudinal_polar_phonon_meV": 61}, "ground_state": {"method": "r²SCAN", "program": "our DFT code", "energy_above_hull_meV_per_atom": 0, "magnetic_order_without_4f_moments": "none"}, "notes_on_the_results": {"notes": ["ε∞ is 3.36 and ε₀ is 9.22, and 1/ε∞ − 1/ε₀, as a mean over directions, is 0.190. The longitudinal polar modes that screen most lie between 30 and 115 meV. One mean stands for them only roughly.", "Electrons, at Γ: the conductivity mass is 0.45, and α uses ⟨√m⟩² = 0.46. Summed over the polar modes, α is 1.97, and with a mean phonon of 61 meV the length √(ħ/2mω) is 11.7 Å. The polaron is bound by 124 meV, and its mass is 0.66.", "Holes, at Γ: the conductivity mass is 3.3, and α uses ⟨√m⟩² = 4.0. Summed over the polar modes, α is 5.75, and with a mean phonon of 62 meV the length √(ħ/2mω) is 3.9 Å. The polaron is bound by 394 meV, and its mass is 96. With the band's anisotropy, the coupling is taken to add to the polaron's mass as α = 7.88 would in a round band. By direction and band, the masses run from about 2.0 to 16 or more, so one mass stands for them only roughly. The polaron's binding and mass count as no value, since so strongly coupled a carrier may well trap itself and hop, which a large polaron's model doesn't describe. Another valley at a point near k = (0.5, 0, 0.5), 0.05 eV further from the gap, is left out.", "The remaining notes are on the crystal's structure and ground state.", "Only estimates put some other structures of this formula higher, so one may still be lower. They rest partly on a stored DFT result in our DFT code's r²SCAN+rVV10, shifted by a fit to the scale of our DFT code's r²SCAN, and partly on a structure that a learned potential relaxed, and DFT didn't."]}, "run_times": {"this_property": ["Our DFT code, r²SCAN DFPT Γ-point phonons, permittivity and Born charges with their ground state (12 atoms, 4×4×4 k-mesh, 4×4×4 k-mesh for the field's response in a reduced basis, 8×8×8 k-mesh for the sum of the electric susceptibility): 3.0 min on 16 vCPUs (AMD EPYC).", "Our DFT code, r²SCAN single point with band energies, 4 runs (12 atoms, 4×4×4 k-mesh): from 9 s (bands at 18 k-points) to 25 s (bands at 49 k-points) on 4 vCPUs (Intel Xeon), summing to 74 s.", "Together these used 53 vCPU-minutes."]}}